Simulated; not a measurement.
{"formula": "Hg2Zn2O2(SeO4)2·H2O", "space_group": "Pbcm", "property": "band gap", "method": {"name": "HSE06, without phonons or spin–orbit coupling, but for the values that name the coupling", "program": "dft", "known_error": "In our tests on 31 oxides and halides of Zn, Cd, Ga, In, Ge, Sn or Sb, HSE06's gap was nearly always narrower than the measured one, by 0.55 eV on average."}, "notes": ["The change that spin–orbit coupling makes to the gap is from HSE06 made self-consistent with it.", "Coordinates of k are in the reciprocal axes of the conventional cell."], "values": {"band_gap_eV": 3.37, "gap_type": "indirect", "valence_top_at": "zone-boundary point k = (0.5, 0, 0)", "conduction_bottom_at": "Γ", "least_direct_gap_eV": 3.5, "least_direct_gap_at": "Γ", "band_gap_with_spin_orbit_eV": 3.33, "least_direct_gap_with_spin_orbit_eV": 3.48}, "structure": {"cell": {"a": 6.205, "b": 11.44, "c": 13.397}, "sites": [["Hg", "4d", 0.0284, 0.1731, 0.25], ["Hg", "4d", 0.2931, 0.9225, 0.25], ["Zn", "8e", 0.4746, 0.6707, 0.1311], ["H", "8e", 0.2092, 0.6923, 0.5287], ["Se", "8e", 0.2278, 0.0875, 0.5756], ["O", "4c", 0.6892, 0.25, 0], ["O", "4d", 0.2782, 0.7381, 0.25], ["O", "4d", 0.3342, 0.1035, 0.25], ["O", "8e", 0.0151, 0.6354, 0.5999], ["O", "8e", 0.2423, 0.5478, 0.1177], ["O", "8e", 0.2847, 0.0945, 0.0442], ["O", "8e", 0.4004, 0.1656, 0.6414]], "relaxed_in": "r²SCAN", "starting_structure": "a measured one from the Crystallography Open Database"}, "ground_state": {"method": "r²SCAN", "program": "dft", "energy_above_hull_meV_per_atom": 0, "band_gap_eV": 2.18, "band_gap_with_spin_orbit_eV": 2.17, "magnetic_order": "none"}, "run_times": {"this_property": ["HSE06 single point with band energies (76 atoms, 8 k-points, bands at 5 k-points): 77 s on 32 vCPUs (Intel Xeon).", "HSE06 single point (76 atoms, 4 k-points): 28 s on 32 vCPUs (Intel Xeon).", "HSE06+SOC single point (76 atoms, 4 k-points): 3.2 min on 32 vCPUs (Intel Xeon).", "Together these used 2.6 vCPU-hours."]}}